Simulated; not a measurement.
{"formula": "LaNi5In7", "space_group": "Imm2", "property": "plasma frequency and Fermi velocity", "method": {"name": "r²SCAN", "program": "The DFT code and BoltzTraP2 26.3.1", "known_error": "In our tests on 28 metals, its plasma frequencies missed the measured ones by 13% in the median and were mostly too high, most of all in the magnets Fe and FeSn, at 1.7 and 2.6 times the measured."}, "notes": ["BoltzTraP2 interpolated the bands from 2702 irreducible k-points. The sums over the Fermi surface are at 300 K, without spin–orbit coupling. The plasma frequency is Drude's, unscreened. All electrons are taken to have one mean free path λ, which isn't calculated. Correlations that make electrons heavier are left out."], "structure": {"cell": {"a": 5.401, "b": 9.339, "c": 9.27}, "sites": [["La", "2a", 0, 0, 0], ["Ni", "2b", 0, 0.5, 0.2731], ["Ni", "8e", 0.2429, 0.2523, 0.7538], ["In", "2a", 0, 0, 0.3483], ["In", "2a", 0, 0, 0.6697], ["In", "2b", 0, 0.5, 0.7351], ["In", "4d", 0, 0.2991, 0.4875], ["In", "4d", 0, 0.3417, 0.0265]], "relaxed_in": "r²SCAN", "starting_structure": "a calculated one from the Alexandria database"}, "values": {"plasma_frequency_eV": 2.59, "rms_fermi_velocity_1e5_m_per_s": 3.04, "resistivity_times_mean_free_path_1e-16_ohm_m2": 25.9, "lowest_plasma_frequency_eV": 2.21, "highest_plasma_frequency_eV": 3.17, "resistivity_times_mean_free_path_along_best_axis_1e-16_ohm_m2": 19.8, "resistivity_times_mean_free_path_along_worst_axis_1e-16_ohm_m2": 31.0}, "ground_state": {"method": "r²SCAN", "program": "dft", "energy_above_hull_meV_per_atom": 109, "magnetic_order": "none"}, "notes_on_the_results": {"notes": ["The plasma frequency is 3.17 eV along c, 2.28 along b and 2.21 along a, with a root mean square of 2.59. On their own k-mesh, these sums have 0.50 states per eV and atom at the Fermi level.", "The resistivity times λ is 19.8 × 10⁻¹⁶ Ω m² along c, 30.4 along b and 31.0 along a, with a harmonic mean of 25.9."]}, "run_times": {"this_property": ["r²SCAN single point with band energies, 11 runs (13 atoms, 180 k-points): from 15 s (bands at 59 k-points) to 1.9 min (bands at 991 k-points) on 16 vCPUs (Intel Xeon), summing to 12 min.", "BoltzTraP2, band interpolation and Boltzmann transport, 5 runs (13 atoms, 8 bands): from 3 s (59 irreducible k-points) to 37 s (2,702 irreducible k-points) on 4 vCPUs (Intel Xeon), summing to 54 s.", "Together these used 3.3 vCPU-hours."]}}